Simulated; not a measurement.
{"formula": "Ba3Zn3In8", "space_group": "Immm", "property": "electric field gradients and quadrupole couplings", "method": {"name": "r²SCAN", "program": "dft", "known_error": "In our tests on 74 crystals, 83 quadrupole couplings of various elements lay typically 10% from the measured ones, and within 25% four times in five, though small ones can be far off."}, "notes": ["The gradients are for atoms at rest. Vzz is the tensor's principal value of largest size. A coupling is the size of eQVzz/h, for the isotope's tabulated quadrupole moment Q (Stone, IAEA, INDC(NDS)-0833, 2021). A site's number counts its element's sites in the structure's order.", "Spin–orbit coupling is left out, which can move the gradients at and beside In. In our tests it moved some heavy elements' by next to nothing, and Bi's in Bi₂Se₃ by over half."], "caution": "Some of these results are doubtful; see the notes after them.", "values": {"sites": {"Ba1": {"Vzz_1e21_V_per_m2": -1.25, "asymmetry": 0.84, "isotope": "137Ba", "quadrupole_coupling_size_MHz": 7.12, "highest_NQR_line_MHz": 3.95}, "Ba2": {"Vzz_1e21_V_per_m2": -3.25, "asymmetry": 0.41, "isotope": "137Ba", "quadrupole_coupling_size_MHz": 18.5, "highest_NQR_line_MHz": 9.52}, "Zn1": {"Vzz_1e21_V_per_m2": 2.91, "asymmetry": 0.77, "isotope": "67Zn", "quadrupole_coupling_size_MHz": 8.58, "highest_NQR_line_MHz": 2.36}, "Zn2": {"Vzz_1e21_V_per_m2": -1.38, "asymmetry": 0.99, "isotope": "67Zn", "quadrupole_coupling_size_MHz": 4.07, "highest_NQR_line_MHz": 1.08}, "In1": {"Vzz_1e21_V_per_m2": -8.68, "asymmetry": 0.74, "Vzz_axis": "at 50° to its shortest bond (to Zn)", "isotope": "115In", "quadrupole_coupling_size_MHz": 162, "highest_NQR_line_MHz": 25.8}, "In2": {"Vzz_1e21_V_per_m2": -2.88, "asymmetry": 0.89, "Vzz_axis": "along a", "isotope": "115In", "quadrupole_coupling_size_MHz": 53.7, "highest_NQR_line_MHz": 8.35}}}, "structure": {"cell": {"a": 4.998, "b": 10.927, "c": 14.148}, "sites": [["Ba", "2a", 0, 0, 0], ["Ba", "4i", 0, 0, 0.3077], ["Zn", "2d", 0.5, 0, 0.5], ["Zn", "4h", 0, 0.1951, 0.5], ["In", "8l", 0, 0.2883, 0.1331], ["In", "8l", 0, 0.3607, 0.3444]], "relaxed_in": "r²SCAN", "starting_structure": "a guess, made by putting other elements into a known structure and scaling its cell"}, "ground_state": {"method": "r²SCAN", "program": "dft", "energy_above_hull_meV_per_atom": 112, "magnetic_order": "none"}, "notes_on_the_results": {"notes": ["At In2, a coarser mesh of k-points changes the gradient by 6%.", "By Löwdin's projections, In1's p orbital along the axis of Vzz holds 0.80 electrons, and the two across it 0.72 each on average; In2's p orbital along the axis of Vzz holds 0.72 electrons, and the two across it 0.73 each on average. These counts move charge from anions to cations, so they compare only between sites with like neighbours, and to about 0.03 electron. In our tests an imbalance of under 0.2 electron followed the gradient poorly.", "At Ba1, Ba2, Zn1 and Zn2, a coarser mesh of k-points may change the gradient by up to a quarter, or by 0.04 × 10²¹ V/m² where it is small.", "Where the asymmetry is near 1, Vzz's sign and axis say little."]}, "run_times": {"this_property": ["r²SCAN single point with electric field gradients, 2 runs (14 atoms): 13 s (288 k-points) and 18 s (640 k-points) on 16 vCPUs (AMD EPYC).", "r²SCAN single point (14 atoms, 288 k-points): 21 s on 16 vCPUs (AMD EPYC).", "Together these used 14 vCPU-minutes."]}}